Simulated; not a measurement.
{"formula": "PdAs4", "space_group": "P2_1/c", "property": "relaxed structure and formation energy", "method": {"name": "r²SCAN", "program": "dft", "known_error": "On compounds other than oxides and halides in our tests, it missed measured formation enthalpies by 0.06 eV per atom and volumes by 1.6% on average. Its competing phases and elements may have used any of our builds. Put on one zero, their energies agreed within 0.13 meV per atom in nine of ten, but about one magnetic run in fifty ended in another state."}, "notes": ["A learned potential took the relaxation's first steps, and DFT finished it. No distortion of lower symmetry was looked for, except any that an order of spins or orbitals brings, so the crystal may be unstable against one.", "The hull is built from a list of measured and predicted phases of these elements, in the same method. Most of those were relaxed by a learned potential and then loosely by DFT, which in a few left the potential's cell as it was.", "In our tests the cohesive energies of 22 transition metals missed by 0.4 eV per atom on average, and a compound carries its elements' errors in proportion.", "The states at the Fermi level are averaged over about 0.1 eV.", "A label such as As1 counts that element's sites, in the structure's order.", "Our list of phases has no other structure of this formula, so none was compared."], "structure": {"cell": {"a": 5.312, "b": 5.268, "c": 7.401, "beta": 100.66}, "sites": [["Pd", "2a", 0, 0, 0], ["As", "4e", 0.213, 0.1872, 0.7481], ["As", "4e", 0.3755, 0.6572, 0.0756]], "relaxed_in": "r²SCAN", "before_relaxation": {"source": "a calculated one, made by putting other elements into a structure from the Materials Project or the Crystallography Open Database and relaxing it with the learned potential PET-OMat", "space_group": "P2_1/c", "cell": {"a": 5.328, "b": 5.313, "c": 7.457, "beta": 100.32}, "sites": [["Pd", "2a", 0, 0, 0], ["As", "4e", 0.2122, 0.1908, 0.7483], ["As", "4e", 0.372, 0.6596, 0.0736]]}}, "values": {"formation_energy_eV_per_atom": -0.164, "energy_above_hull_meV_per_atom": 43, "cohesive_energy_eV_per_atom": 3.28, "band_gap_eV": 0.0, "states_at_fermi_level_per_eV_per_atom": 0.35, "unenhanced_sommerfeld_coefficient_mJ_per_K2_per_mol_of_atoms": 0.83, "density_g_per_cm3": 6.63, "volume_Å3_per_atom": 20.35, "magnetic_order": "none", "dimensions_of_bonding": 3, "is_polar": false, "nearest_neighbours_Å": {"As–As": 2.46, "Pd–As": 2.55}, "neighbours": {"Pd": "6 As (2 at 2.55, 2 at 2.57 and 2 at 2.67 Å) [PdAs₆ octahedron, angles 86 to 94°]", "As1": "2 As at 2.46 and 2.47 Å and 2 Pd at 2.55 and 2.57 Å", "As2": "3 As (1 at 2.46, 1 at 2.47 and 1 at 2.51 Å) and 1 Pd at 2.67 Å"}, "lowest_mixture_of_other_formulas": [{"formula": "PdAs2", "space_group": "Pa-3", "share_of_atoms": 0.6, "formation_energy_eV_per_atom": -0.345, "structure_is_from": "the Materials Project"}, {"formula": "As", "share_of_atoms": 0.4}], "energy_above_that_mixture_meV_per_atom": 43}, "notes_on_the_results": {"notes": ["Through its 6 As, Pd shares corners with 4 Pd (Pd–As–Pd 125°).", "The formation energy is relative to fcc Pd (ferromagnetic in r²SCAN, unlike the real metal; the moments lower that metal by about 10 meV per Pd atom) and black As (not its usual form).", "The relaxed crystal is itself among the listed phases, one from Alexandria.", "No lower state came from starting with parallel or opposed spins."]}, "run_times": {"relaxation_and_ground_state": ["The learned potential PET-MAD, first guess at the structure, which DFT may not use (10 atoms): 10 s on 4 vCPUs (Intel Xeon).", "r²SCAN single point, 13 runs: from 10 s (10 atoms, 192 k-points, light settings) to 73 s (20 atoms, 90 k-points, spin-polarised, light settings) on 4 vCPUs, summing to 8.2 min.", "r²SCAN relaxation, 2 runs (10 atoms): 61 s (200 k-points, 6 steps) and 61 s (420 k-points, 5 steps) on 4 vCPUs (Intel Xeon Platinum 8488C).", "r²SCAN single point with band energies (10 atoms, 224 k-points, bands at 333 k-points): 59 s on 4 vCPUs (Intel Xeon 6975P-C).", "Together these used 46 vCPU-minutes."]}}